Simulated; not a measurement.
{"formula": "LuPS4", "space_group": "P-1", "property": "relaxed structure and formation energy", "method": {"name": "r²SCAN+rVV10", "program": "dft", "known_error": "On layered crystals in our tests, it missed measured formation enthalpies by 0.08 eV per atom and volumes by 1.9% on average. Its competing phases and elements may have used any of our builds. Put on one zero, their energies agreed within 0.13 meV per atom in nine of ten, but about one magnetic run in fifty ended in another state."}, "notes": ["The hull is built from a list of measured and predicted phases of these elements, in the same method. Most of those were relaxed by a learned potential and then loosely by DFT, which in a few left the potential's cell as it was.", "A label such as S1 counts that element's sites, in the structure's order.", "The gap in r²SCAN+rVV10 is typically 20 to 30% too narrow, by our tests."], "caution": "Some of these results are doubtful; see the notes after them.", "structure": {"cell": {"a": 6.314, "b": 6.496, "c": 6.778, "alpha": 86.25, "beta": 87.92, "gamma": 82.99}, "sites": [["Lu", "2i", 0.2069, 0.2049, 0.0643], ["P", "2i", 0.306, 0.7613, 0.8012], ["S", "2i", 0.0902, 0.0207, 0.7409], ["S", "2i", 0.1173, 0.5286, 0.7718], ["S", "2i", 0.3893, 0.7748, 0.0915], ["S", "2i", 0.4323, 0.2596, 0.3752]], "relaxed_in": "r²SCAN+rVV10", "before_relaxation": {"source": "a calculated one from the Alexandria database", "space_group": "P-1", "cell": {"a": 6.373, "b": 6.593, "c": 7.66, "alpha": 88.03, "beta": 87.97, "gamma": 82.4}, "sites": [["Lu", "2i", 0.206, 0.2043, 0.056], ["P", "2i", 0.3081, 0.7577, 0.8238], ["S", "2i", 0.0888, 0.0107, 0.7674], ["S", "2i", 0.1231, 0.5248, 0.801], ["S", "2i", 0.3898, 0.7836, 0.0807], ["S", "2i", 0.4295, 0.267, 0.332]]}}, "values": {"formation_energy_eV_per_atom": -1.165, "energy_above_hull_meV_per_atom": 0, "cohesive_energy_eV_per_atom": 4.57, "band_gap_eV": 2.34, "gap_is_direct": false, "least_direct_gap_eV": 2.49, "density_g_per_cm3": 4.03, "volume_Å3_per_atom": 22.94, "magnetic_order": "none", "dimensions_of_bonding": 2, "is_polar": false, "nearest_neighbours_Å": {"P–S": 2.0, "Lu–S": 2.65}, "neighbours": {"Lu": "7 S at 2.65 to 2.89 Å", "P": "4 S (1 at 2.00, 2 at 2.06 and 1 at 2.07 Å)", "S1": "1 P at 2.06 Å and 2 Lu at 2.73 and 2.77 Å", "S2": "1 P at 2.06 Å and 2 Lu at 2.76 and 2.81 Å", "S3": "1 P at 2.07 Å and 2 Lu at 2.74 and 2.89 Å", "S4": "1 P at 2.00 Å and 1 Lu at 2.65 Å"}, "lowest_mixture_of_other_formulas": [{"formula": "P4S10", "space_group": "P-1", "share_of_atoms": 0.583, "formation_energy_eV_per_atom": -0.209, "structure_is_from": "the Materials Project"}, {"formula": "Lu2S3", "space_group": "Fddd", "share_of_atoms": 0.417, "formation_energy_eV_per_atom": -2.335, "structure_is_by_analogy": true}], "energy_above_that_mixture_meV_per_atom": -70}, "measured": ["Measured on LuPS4 (P21/c): volume 22.95 Å³/atom (diffraction)."], "notes_on_the_results": {"notes": ["DFT reaches this structure both by itself and after a learned potential has taken the relaxation's first steps. No distortion of lower symmetry was looked for, except any that an order of spins or orbitals brings, so the crystal may be unstable against one.", "Through its 7 S, Lu shares edges with 3 Lu and 3 P, and a corner with 1 P. Through its 4 S, P shares edges with 3 Lu, and a corner with 1 Lu.", "The strongest bonds, judged by their lengths, form layers, and the shortest contact between those is S–S at 3.54 Å.", "The formation energy is relative to hcp Lu (ferromagnetic in r²SCAN+rVV10, unlike the real metal; the moments lower that metal by about 25 meV per Lu atom), black P (measured enthalpies usually start from red P or else from white P, which lies higher) and orthorhombic S₈.", "Another structure of this formula, a measured one (COD 1536073) in space group P2_1/c, lies 3 meV per atom below the crystal, which counts as a tie, and has nearly the same volume.", "No moments survive from a start with parallel spins.", "The band gap is indirect, from a point near k = (−0.37, 0.07, 0.16) to a point near k = (0.08, 0.02, 0.26). The least direct gap lies at a point near k = (0.11, 0.01, 0.39). Here k is in the reciprocal axes of the conventional cell."]}, "run_times": {"relaxation_and_ground_state": ["The learned potential PET-MAD, first guess at the structure, which DFT may not use (12 atoms): 24 s on 4 vCPUs (AMD EPYC).", "r²SCAN+rVV10 single point, 2 runs (12 atoms, 36 k-points, spin-polarised): 7 to 12 s each on 16 vCPUs (Intel Xeon).", "r²SCAN+rVV10 relaxation, 4 runs (12 atoms): from 4 s (24 k-points, 4 steps) to 15 s (36 k-points, 8 steps) on 16 vCPUs, summing to 38 s.", "r²SCAN+rVV10 single point with band energies, 3 runs (12 atoms, 36 k-points): from 7 s to 9 s (both of those: bands at 45 k-points) on 16 vCPUs (Intel Xeon), summing to 25 s.", "r²SCAN+rVV10 single point with band energies (12 atoms, 36 k-points, bands at 15 k-points): 8 s on 4 vCPUs (Intel Xeon).", "Together these used 24 vCPU-minutes."]}}